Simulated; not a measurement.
{"title": "A matched pair for the selective deposition of HfO₂: Hf(NMe₂)₄, with Si(nPr)(OMe)₃ as the inhibitor, on W(110) and on SiOCH", "precursor": "Hf(NMe₂)₄ [tetrakis(dimethylamido)hafnium]", "inhibitor": "Si(nPr)(OMe)₃ [trimethoxy(propyl)silane]", "co-reactant": "H₂O [water]", "series": ["Selective deposition: Hf(NMe₂)₄ [tetrakis(dimethylamido)hafnium], after each inhibitor, on two surfaces. The first is bare W(110), and the second is methylated amorphous SiO₂ (a model of SiOCH), with 2.8 Si–CH₃ and 1.4 OH per nm²", "Selective deposition: Hf(NMe₂)₄ [tetrakis(dimethylamido)hafnium], after Si(nPr)(OMe)₃ [trimethoxy(propyl)silane], on two surfaces. The first is bare W(110), and the second is each member in turn"], "method": "Plane-wave PAW DFT, on periodic slabs. Learned potentials quenched any glass and proposed the poses and paths, and r²SCAN+rVV10 refined the lowest, so it gives the structures, bond lengths and charges. The other functionals' energies are single points on those structures, with hybrids only where the slab has a gap. A lower pose or path may exist, and only a few sorts of first reaction were searched. On a layer those were up to three sorts at what is left of the surface, and one attack on the inhibitor.", "known_errors": "Such calculations failed our test of whether they predict a measured selectivity. A kinetic rule, which we fixed beforehand, turned their energies into a call of growth on one surface, on the other, or with no selectivity. It was right for 22 of 50 published cases (44%), where always saying “no selectivity” is right for 25. Of the 25 selective cases it got 6 and had 3 backwards, and it called 9 of the other 25 selective. Where all the functionals agreed it was right for 19 of 38. On 24 further cases it got 11, as does that same guess. This tests the slabs, the energies and that rule together, and says nothing of any one energy's accuracy. The simpler comparisons of rates that are given here weren't tested themselves, and neither they nor the methods' agreement should be read as a forecast of whether or where a film grows. Each surface is one small, ideal patch, which is taken to stay as it is. A rate is that of the most reactive site that was found, however scarce, so a face with few such sites can seem as reactive as one with many. Steps, grain boundaries, dirt, later reactions, the precursor's decomposition in the gas and the growth of nuclei are left out, so a ratio of first steps' rates isn't a film's selectivity. This method's transition states missed our check against measurements: r²SCAN+rVV10 put 18 of 19, mostly of small molecules on silicon and metals, lower against the gas than experiments do, and was off by 0.38 eV on average (76% of their mean size, or 3.7 decades in a rate at 250 °C), and rev-vdW-DF2 by 0.30 eV (59%). A second check judged r²SCAN+rVV10's mean errors by pass marks that we fixed beforehand. Its measurements are mostly of small molecules, and its desorptions mostly of weakly bound ones, near 200 K. The 55 free-energy barriers to desorption from metals were 22% off, mostly too high, which passes, but is no better than guessing one value for all (rev-vdW-DF2 was 30% off, mostly too low, and misses). Without Au and Ag r²SCAN+rVV10's error is 32%, which would miss. The 31 on bare oxides and graphite were 18% off, which passes (rev-vdW-DF2 was 29% off, and misses). The 20 prefactors of desorption were 1.5 decades off, mostly too high, which only just passes, but is no better than guessing one value for all. The 16 free-energy barriers to a first reaction on metals were 26% off, mostly too low, which misses (rev-vdW-DF2 was 26% off, mostly too low, and misses). The 14 free-energy barriers to a layer's decomposition on metals were 51% off, mostly too high, which misses, and is no better than guessing one value for all (rev-vdW-DF2 was 50% off, and misses). The worst was four times too high, in a perfect layer that left its fragments no free site, and 3 more layers gave no value. The 10 chances that a precursor reacts at a collision were 4.2 decades off, too high in 8, which misses, and is no better than guessing one value for all (rev-vdW-DF2 was 4.0 decades off, too high in 8, and misses). About half of those references are our estimates from the dose that saturates a face, whereas the calculation is for its best site. The 12 chances that H₂ or CH₄ reacts at a collision with a metal were 1.6 decades off, too high in 12, which passes (rev-vdW-DF2 was 1.0 decades off, too high in 10, and passes). The 43 full layers' densities were 27% off, which misses. On metals the outcome was right for 42 of 43 molecules that react on heating, and 18 of 27 that leave whole, which misses. Another 5 of its slowest cases hadn't ended. No rate was checked for a precursor of Mo, Ru or Hf, on a native oxide, or for any precursor on a layer. The SiOCH slab may not be in its lowest form. ", "definitions": "Energies are electronic ones, in eV, with no zero-point term. A binding energy, a top and a reaction energy count from the surface and the molecule apart, and are negative where they lie lower. A reaction's top is its highest saddle, or what stands in for one, and its products may lie higher still. Its barrier is that top above the whole molecule's bound state, as it's given. No barrier was searched between that state and the gas or a path's start, so the desorption barrier is taken as the binding's size. A reaction's values are those of the site where its path was followed, and its product may lie lower at another. A table of the fastest reaction's rates takes each method's own fastest at each temperature. But on a layer each reaction's way in from the gas was followed too, and gives the top where it's the harder step. A layer's loss counts from the intact layer, with any co-reactant apart. It's that of one of the better-held molecules, so a weaker one may go sooner, and the last ones later. A method that has no value for it is given r²SCAN+rVV10's in the fates. Those and the uptakes are a freshly dosed layer's, before any co-reactant. A star marks what is bound to the surface, and ·H a molecule or ligand that has taken up a hydrogen.", "rates": {"about": "Rates are by transition-state theory, from each named method's energies on r²SCAN+rVV10's structures, with a value for each temperature. The spread is the range of the methods' logarithms. rev-vdW-DF2 and optB88-vdW are close kin, so their agreement shows little. Gases are ideal, with their translation, rigid rotation, symmetry number and spin. Calculated vibrations are r²SCAN+rVV10's harmonic ones, of the whole molecule and of the surface's light atoms that it engages. A small imaginary one counts as real, and any under 50 cm⁻¹ is raised to that. Estimated vibrations come from a rule of ours, which turns a gas's rigid motions into soft vibrations and is fitted to calculated ones, so their prefactors are only typical ones. On 919 calculated states, most of them outside that fit, it misses the free energy's thermal part by 12% on average (about 13-fold in a rate at 280 °C), and by far more with bulky ligands, so it's shifted to match a like calculated state where there is one. For a bulky precursor that is bonded or reacting on an insulator's layer, that shift instead comes from fits of ours to how tightly its structure is held, made on about 4,000 calculated states. With each face left out in turn, they miss those states' thermal part by 5% on average (about threefold in a rate at 250 °C). They're less sure in the most crowded states, and at a top that is no saddle. On a conductor's layer the same fits are used, and are less sure, since they were made on insulators. They're corrected there by half of their mean miss on the clean face, for that precursor or else for others. Every site is taken to cover 0.2 nm², to match the calculated one, to ignore its neighbours and to trap each molecule that strikes it while it's empty. Desorption follows from that by detailed balance. “At once” marks a constant over kT/h, about 10¹³ s⁻¹, where this theory fails and no spread is given. A reaction's rate is how fast an unreacted site is converted for good, if that were its only reaction. A product can fall back until its by-product leaves, or until a further step uses it up, which is assumed to take a second. Only the time that a site spends unreacted is counted, so a rate can exceed that step's. A reaction with no barrier, whose product lies below the bound molecule, is taken straight from the gas, with no wait as that molecule, so its rate is an upper limit. A layer's group that leaves as a molecule counts as lost only once it's in the gas. An H atom that splits off an arriving molecule on a metal is assumed not to return. The rate includes the wait for a molecule, so it can't exceed the collisions, and methods that all reach that limit may still differ on the barrier. Tunnelling, other conformers and a weakly bound molecule's free gliding are left out, so the spread isn't the whole error. These are single steps on an ideal face, and not rates of growth.", "celsius": [150, 250, 350], "pressures_Pa": {"precursor": 10, "inhibitor": 100, "co-reactant": 100}}, "surfaces": {"W(110)": {"is": "bare W(110)", "work_function_eV": {"r²SCAN+rVV10": 4.99}}, "SiOCH": {"is": "methylated amorphous SiO₂ (a model of SiOCH), with 2.8 Si–CH₃ and 1.4 OH per nm²", "note": "This is one patch of 1.5 nm² of one glass, whose sites differ from each other and from other patches'. It has strained small rings, and hollows about 5 Å deep. Its methyls are all on top, where a real low-k film also has them inside, and often pores.", "slab's_band_edges_from_the_vacuum_eV": {"r²SCAN+rVV10": {"highest_filled": -7.73, "lowest_empty": -1.43}, "HSE06-D3(BJ)": {"highest_filled": -8.57, "lowest_empty": -1.24}}}}, "precursor_on_the_clean_surfaces": {"W(110)": {"cell": "1.13 nm², 64 atoms before the gas, 3×3 k-points and 510 eV", "whole_molecule": {"held_by": "3 bonds between its Hf and the face's W and 3 bonds between its N and the face's W", "shortest_distances_Å": {"its Hf to the face's W": 2.97, "its N to the face's W": 2.3}, "its_most_stretched_bond": "Hf–N, by 7%", "bader_charge_of_the_bound_molecule_e": -0.37, "binding_energy_eV": {"r²SCAN+rVV10": -4.02, "rev-vdW-DF2": -3.41, "optB88-vdW": -3.36, "spread": "0.66 eV (16%)"}, "vibrations": "calculated", "desorption": {"log10_prefactor_per_second_at_250_C": 23.8, "log10_rate_constant_per_second": {"r²SCAN+rVV10": [-23.7, -14.6, -8.5], "rev-vdW-DF2": [-16.6, -8.8, -3.6], "optB88-vdW": [-15.9, -8.3, -3.2], "spread": [7.8, 6.3, 5.3]}}}, "fastest_reaction_by_r²SCAN+rVV10_at_250_C": {"equation": "Hf(NMe₂)₄ → C₈H₂₃HfN₄* + H*, by C–H scission", "sort": "scission of one of its C–H bonds", "lengths_at_its_top_Å": {"C–H, parting": 1.48}, "bader_charge_of_the_gas's_atoms_at_its_end_e": -1.24, "barrier_eV": {"r²SCAN+rVV10": 0.4, "rev-vdW-DF2": 0.37, "optB88-vdW": 0.44, "spread": "0.07 eV (18%)"}, "top_eV": {"r²SCAN+rVV10": -3.62, "rev-vdW-DF2": -3.04, "optB88-vdW": -2.92, "spread": "0.70 eV (19%)"}, "reaction_energy_eV": {"r²SCAN+rVV10": -4.89, "rev-vdW-DF2": -4.13, "optB88-vdW": -3.96, "spread": "0.93 eV (19%)"}, "vibrations": "calculated", "log10_prefactor_per_second_at_250_C": 13.2}, "log10_rate_of_the_fastest_reaction_per_site_per_second": {"r²SCAN+rVV10": [4.1, 4.1, 4.0], "rev-vdW-DF2": [4.1, 4.1, 4.0], "optB88-vdW": [4.1, 4.1, 4.0], "spread": [0.0, 0.0, 0.0]}, "other_reactions": [{"equation": "Hf(NMe₂)₄ → Hf(NMe₂)₃* + NMe₂*", "doubts": ["Some of these results are doubtful; see the notes after them."], "r²SCAN+rVV10": {"top_eV": -3.58, "reaction_energy_eV": -4.24}, "notes_on_the_results": {"doubts": ["At 250 °C its product mostly falls back.", "One of its bonds parts where no saddle was located, so its saddle is that of another stage."]}}]}, "SiOCH": {"cell": "1.45 nm², 109 atoms before the gas, 1×1 k-points and 540 eV", "whole_molecule": {"held_by": "1 bond between its Hf and the face's O and 1 bond between its N and the face's Si", "shortest_distances_Å": {"its Hf to the face's O": 2.18, "its N to the face's Si": 1.95}, "its_most_stretched_bond": "Hf–N, by 14%", "bader_charge_of_the_bound_molecule_e": 0.03, "binding_energy_eV": {"r²SCAN+rVV10": -1.24, "rev-vdW-DF2": -1.01, "optB88-vdW": -1.37, "HSE06-D3(BJ)": -1.23, "ωB97M-V": -1.37, "spread": "0.36 eV (29%)"}, "vibrations": "calculated", "desorption": {"log10_prefactor_per_second_at_250_C": 22.2, "log10_rate_constant_per_second": {"r²SCAN+rVV10": [9.4, 11.9, "at once"], "rev-vdW-DF2": [12.1, "at once", "at once"], "optB88-vdW": [7.8, 10.5, 12.4], "HSE06-D3(BJ)": [9.4, 11.9, "at once"], "ωB97M-V": [7.8, 10.6, 12.5], "spread": [4.3, null, null]}}}, "fastest_reaction_by_r²SCAN+rVV10_at_250_C": {"equation": "O–H* + Hf(NMe₂)₄ → O–Hf(NMe₂)₃* + HNMe₂", "doubts": ["Some of these results are doubtful; see the notes after them."], "sort": "exchange of its NMe₂ with the face's O–H", "reaction_energy_with_the_by_product_in_the_gas_eV": {"r²SCAN+rVV10": -1.59, "rev-vdW-DF2": -1.5, "optB88-vdW": -1.76, "HSE06-D3(BJ)": -1.75, "ωB97M-V": -1.67, "spread": "0.26 eV (16%)"}, "desorption_barrier_of_the_by_product_eV": {"r²SCAN+rVV10": 0.82, "rev-vdW-DF2": 0.71, "optB88-vdW": 0.85, "HSE06-D3(BJ)": 0.75, "ωB97M-V": 0.87, "spread": "0.16 eV (20%)"}, "vibrations": "calculated", "notes_on_the_results": {"doubts": ["No barrier was found on the path to its product, so its rate is an upper limit."]}}, "log10_rate_of_the_fastest_reaction_per_site_per_second": {"r²SCAN+rVV10": [4.1, 4.1, 4.0], "rev-vdW-DF2": [4.1, 4.1, 4.0], "optB88-vdW": [4.1, 4.1, 4.0], "HSE06-D3(BJ)": [4.1, 4.1, 4.0], "ωB97M-V": [4.1, 4.1, 4.0], "spread": [0.0, 0.0, 0.0]}}}, "inhibitor_on_the_clean_surfaces": {"W(110)": {"cell": "1.13 nm², 64 atoms before the gas, 3×3 k-points and 540 eV", "doubts": ["Some of these results are doubtful; see the notes after them."], "whole_molecule": {"held_by": "2 bonds between its Si and the face's W and 4 bonds between its O and the face's W", "shortest_distances_Å": {"its Si to the face's W": 2.61, "its O to the face's W": 2.15}, "its_most_stretched_bond": "Si–O, by 26%", "bader_charge_of_the_bound_molecule_e": -0.95, "binding_energy_eV": {"r²SCAN+rVV10": -2.41, "rev-vdW-DF2": -2.03, "optB88-vdW": -2.0, "spread": "0.41 eV (17%)"}, "vibrations": "calculated", "desorption": {"log10_prefactor_per_second_at_250_C": 21.8, "log10_rate_constant_per_second": {"r²SCAN+rVV10": [-6.4, -1.0, 2.6], "rev-vdW-DF2": [-1.8, 2.7, 5.8], "optB88-vdW": [-1.5, 3.0, 6.0], "spread": [4.9, 4.0, 3.4]}}}, "fastest_reaction_by_r²SCAN+rVV10_at_250_C": {"equation": "Si(nPr)(OMe)₃ → C₆H₁₅O₃Si* + H*, by C–H scission", "doubts": ["Some of these results are doubtful; see the notes after them."], "sort": "scission of one of its C–H bonds", "lengths_at_its_top_Å": {"C–H, parting": 1.46}, "bader_charge_of_the_gas's_atoms_at_its_end_e": -1.93, "barrier_eV": {"r²SCAN+rVV10": 0.49, "rev-vdW-DF2": 0.49, "optB88-vdW": 0.56, "spread": "0.07 eV (14%)"}, "top_eV": {"r²SCAN+rVV10": -1.93, "rev-vdW-DF2": -1.54, "optB88-vdW": -1.44, "spread": "0.49 eV (25%)"}, "reaction_energy_eV": {"r²SCAN+rVV10": -3.48, "rev-vdW-DF2": -2.91, "optB88-vdW": -2.77, "spread": "0.71 eV (20%)"}, "vibrations": "calculated and estimated", "log10_prefactor_per_second_at_250_C": 13.6, "notes_on_the_results": {"doubts": ["In its product's settled form a further bond (Si–O) is 53% longer than in the gas, and so has all but parted.", "Its reaction energy is that of a lower form of the product, to which no way was calculated."]}}, "log10_rate_of_the_fastest_reaction_per_site_per_second": {"r²SCAN+rVV10": [5.3, 5.3, 5.2], "rev-vdW-DF2": [5.3, 5.3, 5.2], "optB88-vdW": [5.3, 5.3, 5.2], "spread": [0.0, 0.0, 0.0]}, "other_reactions": [{"equation": "Si(nPr)(OMe)₃ → Si(nPr)(OMe)₂* + OMe*", "doubts": ["Some of these results are doubtful; see the notes after them."], "r²SCAN+rVV10": {"top_eV": -2.28, "reaction_energy_eV": -3.14}, "notes_on_the_results": {"doubts": ["Its reaction energy is that of a lower form of the product, to which no way was calculated."]}}], "notes_on_the_results": {"doubts": ["The bound molecule has a bond far longer than in the gas (Si–O, by 26%), so it's only loosely called whole."]}}, "SiOCH": {"cell": "1.45 nm², 109 atoms before the gas, 1×1 k-points and 540 eV", "whole_molecule": {"held_by": "1 hydrogen bond between its O and the face's H", "shortest_distances_Å": {"its O to the face's H": 1.65}, "bader_charge_of_the_bound_molecule_e": 0.04, "binding_energy_eV": {"r²SCAN+rVV10": -1.0, "rev-vdW-DF2": -0.93, "optB88-vdW": -1.26, "HSE06-D3(BJ)": -1.11, "ωB97M-V": -1.05, "spread": "0.33 eV (33%)"}, "vibrations": "calculated", "desorption": {"log10_prefactor_per_second_at_250_C": 19.6, "log10_rate_constant_per_second": {"r²SCAN+rVV10": [9.0, 11.0, 12.4], "rev-vdW-DF2": [9.8, 11.7, 12.9], "optB88-vdW": [5.8, 8.5, 10.3], "HSE06-D3(BJ)": [7.6, 9.9, 11.5], "ωB97M-V": [8.3, 10.5, 12.0], "spread": [4.0, 3.2, 2.6]}}}, "fastest_reaction_by_r²SCAN+rVV10_at_250_C": {"equation": "O–H* + Si(nPr)(OMe)₃ → O–Si(nPr)(OMe)₂* + MeOH", "doubts": ["Some of these results are doubtful; see the notes after them."], "sort": "exchange of its OMe with the face's O–H", "lengths_at_its_top_Å": {"O–H, parting": 1.46, "Si–O, parting": 1.82, "H–O, forming": 1.04, "Si–O, forming": 2.11}, "barrier_eV": {"r²SCAN+rVV10": 1.19, "rev-vdW-DF2": 1.17, "optB88-vdW": 1.21, "HSE06-D3(BJ)": 1.28, "ωB97M-V": 1.19, "spread": "0.11 eV (9%)"}, "top_eV": {"r²SCAN+rVV10": 0.19, "rev-vdW-DF2": 0.24, "optB88-vdW": -0.05, "HSE06-D3(BJ)": 0.17, "ωB97M-V": 0.14, "spread": "0.29 eV (153%)"}, "reaction_energy_with_the_by_product_in_the_gas_eV": {"r²SCAN+rVV10": -0.67, "rev-vdW-DF2": -0.62, "optB88-vdW": -0.88, "HSE06-D3(BJ)": -0.86, "ωB97M-V": -0.77, "spread": "0.26 eV (39%)"}, "desorption_barrier_of_the_by_product_eV": {"r²SCAN+rVV10": 0.34, "rev-vdW-DF2": 0.3, "optB88-vdW": 0.4, "HSE06-D3(BJ)": 0.33, "ωB97M-V": 0.34, "spread": "0.10 eV (29%)"}, "vibrations": "calculated", "log10_prefactor_per_second_at_250_C": 10.7, "notes_on_the_results": {"doubts": ["One of its bonds parts where no saddle was located, so its saddle is that of another stage."]}}, "log10_rate_of_the_fastest_reaction_per_site_per_second": {"r²SCAN+rVV10": [-6.9, -6.3, -5.9], "rev-vdW-DF2": [-7.5, -6.8, -6.3], "optB88-vdW": [-4.1, -4.0, -4.0], "HSE06-D3(BJ)": [-6.7, -6.1, -5.8], "ωB97M-V": [-6.3, -5.8, -5.5], "spread": [3.4, 2.8, 2.3]}}}, "inhibitor_layers": {"W(110)": {"form": "a layer of SiC₅H₁₃O₂ and CH₂O from Si(nPr)(OMe)₃, held by Si–W and O–W bonds (Si(nPr)(OMe)₃ → SiC₅H₁₃O₂* + CH₂O* + ½ H₂)", "doubts": ["Some of these results are doubtful; see the notes after them."], "molecules_in_the_cell": 3, "molecules_per_nm2": 2.0, "height_Å": 6.3, "bonds_to_the_face_of_its_largest_fragment": {"Si–W": {"for_each_molecule": 1.0, "mean_Å": 2.51}, "O–W": {"for_each_molecule": 2.0, "mean_Å": 2.21}}, "share_of_the_face_hidden_from_above": 0.98, "widest_opening_from_above_Å": 0.8, "widest_opening_with_one_missing_Å": 5.0, "energy_of_adding_the_first_eV": {"r²SCAN+rVV10": -2.94, "rev-vdW-DF2": -2.58, "optB88-vdW": -2.53, "spread": "0.41 eV (14%)"}, "loss_by_heat": {"equation": "C₅H₁₃O₂Si* → C₃H₇* + C₂H₆O₂Si*", "doubts": ["Some of these results are doubtful; see the notes after them."], "top_eV": {"r²SCAN+rVV10": 1.56, "rev-vdW-DF2": 1.5, "optB88-vdW": 1.53, "spread": "0.06 eV (4%)"}, "reaction_energy_eV": {"r²SCAN+rVV10": 1.3, "rev-vdW-DF2": 1.28, "optB88-vdW": 1.33, "spread": "0.05 eV (4%)"}, "vibrations": "estimated", "notes_on_the_results": {"doubts": ["By r²SCAN+rVV10 at 250 °C its product mostly falls back, so its rate of crossing is an upper limit on its decomposing by this path.", "A stretch of its way has no located saddle, and a higher one may lie there.", "Its top has no imaginary vibration among the atoms that were moved, so it's very flat, or needs more of the face to move.", "In C₅H₁₃O₂Si* → C₃H₇* + C₂H₆O₂Si* nothing was followed to the gas. Its products lie where the path ended, which may be far above their lowest places. So the molecule may decompose nearly as fast as it crosses that top.", "Its molecules also rest on the face by a fully bonded N, O or S. Scissions at that atom weren't searched, so the layer may go far sooner than this."]}}, "notes_on_the_results": {"doubts": ["The program warned of the cell with 4 molecules (density in vacuum)."]}}, "SiOCH": {"form": "a layer of SiC₅H₁₃O₂ from Si(nPr)(OMe)₃, held by Si–O bonds, in place of some of the face's H (Si(nPr)(OMe)₃ + H* → SiC₅H₁₃O₂* + CH₄O)", "doubts": ["Some of these results are doubtful; see the notes after them."], "molecules_in_the_cell": 1, "molecules_per_nm2": 0.7, "height_Å": 3.7, "bonds_to_the_face": {"Si–O": {"for_each_molecule": 1.0, "mean_Å": 1.63}}, "share_of_the_face_hidden_from_above": 0.32, "widest_opening_from_above_Å": 8.2, "face's_protons_left_in_the_cell": {"O–H": 1}, "energy_of_adding_the_first_eV": {"r²SCAN+rVV10": -0.73, "rev-vdW-DF2": -0.69, "optB88-vdW": -0.93, "HSE06-D3(BJ)": -0.88, "ωB97M-V": -0.81, "spread": "0.24 eV (33%)"}, "notes_on_the_results": {"doubts": ["By r²SCAN+rVV10 this form wouldn't be taken up in 100 s at 100 Pa and then stay for a second, between 100 and 300 °C, so the layer may not form.", "The layer that we call full hides 32% of the face, not counting the face's own groups, and has an opening 8.2 Å wide. Molecules in another form might fill that."]}}}, "precursor_on_a_full_layer": {"W(110)": {"note": "These take the layer as given, though r²SCAN+rVV10 doesn't show it to stay at 350 °C.", "cell": "1.48 nm², with 159 atoms in the slab and its layer, 2×2 k-points and a cutoff of 540 eV", "doubts": ["Some of these results are doubtful; see the notes after them."], "whole_molecule": {"held_by": "no bond or hydrogen bond, going by distances", "shortest_distances_Å": {"its H to an inhibitor's H": 2.02}, "height_of_its_Hf_above_the_undisturbed_layer's_highest_heavy_atom_Å": 1.0, "bader_charge_of_the_bound_molecule_e": 0.01, "binding_energy_eV": {"r²SCAN+rVV10": -0.89, "rev-vdW-DF2": -0.74, "optB88-vdW": -1.1, "spread": "0.36 eV (40%)"}, "vibrations": "estimated", "desorption": {"log10_prefactor_per_second_at_250_C": 19.1, "log10_rate_constant_per_second": {"r²SCAN+rVV10": [9.8, 11.6, 12.8], "rev-vdW-DF2": [11.7, "at once", "at once"], "optB88-vdW": [7.4, 9.6, 11.1], "spread": [4.3, null, null]}}}, "fastest_reaction_by_r²SCAN+rVV10_at_250_C": {"equation": "Hf(NMe₂)₄ → C₈H₂₃HfN₄* + H*, by C–H scission", "doubts": ["Some of these results are doubtful; see the notes after them."], "sort": "scission of one of its C–H bonds", "lengths_at_its_top_Å": {"C–H, parting": 1.59}, "barrier_eV": {"r²SCAN+rVV10": 1.41, "rev-vdW-DF2": 1.51, "optB88-vdW": 1.54, "spread": "0.13 eV (9%)"}, "top_eV": {"r²SCAN+rVV10": 0.51, "rev-vdW-DF2": 0.78, "optB88-vdW": 0.45, "spread": "0.33 eV (65%)"}, "vibrations": "estimated", "log10_prefactor_per_second_at_250_C": 10.4, "notes_on_the_results": {"doubts": ["By r²SCAN+rVV10 at 250 °C its H could return within a second, so its rate holds only if that H is carried off.", "Its saddle wasn't followed down to the reactants and the products.", "The search moved inhibitors by up to 2.5 Å across the face, and the energies include that. No barrier to those moves was calculated, so the layer may block more than this shows."]}}, "log10_rate_of_the_fastest_reaction_per_site_per_second": {"r²SCAN+rVV10": [-9.7, -8.8, -8.1], "rev-vdW-DF2": [-12.8, -11.3, -10.3], "optB88-vdW": [-8.8, -8.1, -7.6], "spread": [4.0, 3.2, 2.7]}, "other_reactions": [{"equation": "Hf(NMe₂)₄ → Hf(NMe₂)₃* + NMe₂*", "doubts": ["Some of these results are doubtful; see the notes after them."], "r²SCAN+rVV10": {"top_eV": 0.8}, "notes_on_the_results": {"doubts": ["At 250 °C its product mostly falls back.", "The search moved inhibitors by up to 2.8 Å across the face, and the energies include that. No barrier to those moves was calculated, so the layer may block more than this shows."]}}, {"equation": "[CH₂O]* + Hf(NMe₂)₄ → NMe₂* + [CH₂O]Hf(NMe₂)₃*, where the inhibitor's group is in square brackets", "doubts": ["Some of these results are doubtful; see the notes after them."], "r²SCAN+rVV10": {"top_eV": 1.34}, "notes_on_the_results": {"doubts": ["At 250 °C its product mostly falls back.", "Its saddle wasn't followed down to the reactants and the products."]}}], "notes_on_the_results": {"doubts": ["The search moved inhibitors by up to 2.4 Å across the face, and the energies include that. No barrier to those moves was calculated, so the layer may block more than this shows."]}}, "SiOCH": "It wasn't calculated, since this layer isn't shown to stay at any of these temperatures, by any of the methods."}, "precursor_on_a_layer_with_one_molecule_missing": {"W(110)": {"note": "These take the layer as given, though r²SCAN+rVV10 doesn't show it to stay at 350 °C.", "cell": "1.48 nm², with 134 atoms in the slab and its layer, 2×2 k-points and a cutoff of 540 eV", "not_searched": ["No further reaction was searched, since in the learned potential the precursor reacts freely with the face itself."], "whole_molecule": {"held_by": "bonding of its Hf to an inhibitor's O and bonding of its N to the face's W", "shortest_distances_Å": {"its N to the face's W": 2.31, "its Hf to an inhibitor's O": 2.3}, "height_of_its_Hf_above_the_undisturbed_layer's_highest_heavy_atom_Å": -1.4, "bader_charge_of_the_bound_molecule_e": -0.02, "binding_energy_eV": {"r²SCAN+rVV10": -1.97, "rev-vdW-DF2": -1.56, "optB88-vdW": -1.9, "spread": "0.41 eV (21%)"}, "vibrations": "estimated", "desorption": {"log10_prefactor_per_second_at_250_C": 23.6, "log10_rate_constant_per_second": {"r²SCAN+rVV10": [0.1, 4.6, 7.6], "rev-vdW-DF2": [5.0, 8.6, 11.0], "optB88-vdW": [1.0, 5.3, 8.2], "spread": [4.9, 4.0, 3.4]}}}, "fastest_reaction_by_r²SCAN+rVV10_at_250_C": {"equation": "Hf(NMe₂)₄ → C₈H₂₃HfN₄* + H*, by C–H scission", "sort": "scission of one of its C–H bonds", "lengths_at_its_top_Å": {"C–H, parting": 1.47}, "barrier_eV": {"r²SCAN+rVV10": 0.39, "rev-vdW-DF2": 0.39, "optB88-vdW": 0.46, "spread": "0.07 eV (18%)"}, "top_eV": {"r²SCAN+rVV10": -1.58, "rev-vdW-DF2": -1.17, "optB88-vdW": -1.43, "spread": "0.41 eV (26%)"}, "reaction_energy_eV": {"r²SCAN+rVV10": -3.08, "rev-vdW-DF2": -2.47, "optB88-vdW": -2.65, "spread": "0.61 eV (20%)"}, "vibrations": "estimated", "log10_prefactor_per_second_at_250_C": 13.1, "notes_on_the_results": {"doubts": ["The search met a form of the layer that lies 0.20 eV below the one that it was given, and its energies count from that."]}}, "log10_rate_of_the_fastest_reaction_per_site_per_second": {"r²SCAN+rVV10": [4.1, 4.1, 4.0], "rev-vdW-DF2": [4.1, 4.1, 3.3], "optB88-vdW": [4.1, 4.1, 4.0], "spread": [0.0, 0.0, 0.7]}, "notes_on_the_results": {"doubts": ["The search met a form of the layer that lies 0.20 eV below the one that it was given, and its energies count from that."]}}, "SiOCH": "It wasn't calculated, since this layer isn't shown to stay at any of these temperatures, by any of the methods."}, "comparison": {"about": "These are calculated steps on ideal slabs, and no forecast of whether or where a film grows, even where the methods agree. A rule that we built on such steps called 22 of 50 published cases of selective deposition rightly (44%), where always saying “no selectivity” gets 25. What follows comes from the same states as the rates above. The precursor's uptake is how often an empty site gains it for at least a second. Where the bound molecule stays that long, every collision is assumed to count, less any that a calculated saddle before that state turns back. Otherwise it's the collisions times the chance of its likeliest reaction that leaves its central atom there. It has a range where a product can fall back or carry that atom off, or where the whole molecule, if it ignored its neighbours, would fill most sites but leaves within a second, as the further step that uses that state up takes a second or no time. Where r²SCAN+rVV10 has a by-product leave within that second, its calculated exit is the further step, and gives no range. By our own criterion the inhibitor stays where a lone molecule takes the layer's form within 100 s at 100 Pa, and then can't return to the gas within a second. A form that loses an H to a metal, or an acidic one to a bare metallic nitride's N or a metal's adsorbed O (whose hop to the metal is assumed), stays instead unless it's over 0.2 eV uphill in free energy, with that H adsorbed or gone as H₂ at 0.1 Pa, and always where we lack the H's energy. The layer is then taken to be complete, unless heat removes one of its molecules, or takes one over the top of a scission on a metal (other than a β hydrogen's), within a second, which may only thin it, and the precursor then has no rate. Nor has it where a form that wouldn't last crosses such a top, or loses one of two fragments other than H, sooner than it returns to the gas. Otherwise, where no form stays the surface is taken to be clean, though a few molecules may still break there, and where only another form does, whose layer wasn't calculated, the precursor has no rate. A layer is full by our own cut-off on what a further molecule gains, and a missing molecule's site is as it was before the inhibitor came. Further bonds, cross-links and reactions of a molecule's leftover ligands are left out, and only a few sorts of loss were searched. A form that has given off a by-product is assumed not to return, though on a hydroxylated oxide it might, by taking a neighbouring OH's proton.", "the_inhibitor's_fate": {"W(110)": {"note": "These leave out a possible way of decomposing, which wasn't searched.", "r²SCAN+rVV10": ["stays unless it decomposes", "stays unless it decomposes", "may decompose"], "rev-vdW-DF2": ["stays unless it decomposes", "stays unless it decomposes", "may decompose"], "optB88-vdW": ["stays unless it decomposes", "stays unless it decomposes", "may decompose"]}, "SiOCH": {"r²SCAN+rVV10": ["reacts too slowly to stay", "reacts too slowly to stay", "reacts too slowly to stay"], "rev-vdW-DF2": ["reacts too slowly to stay", "reacts too slowly to stay", "reacts too slowly to stay"], "optB88-vdW": ["reacts too slowly to stay", "reacts too slowly to stay", "reacts too slowly to stay"], "HSE06-D3(BJ)": ["reacts too slowly to stay", "reacts too slowly to stay", "reacts too slowly to stay"], "ωB97M-V": ["reacts too slowly to stay", "reacts too slowly to stay", "reacts too slowly to stay"]}}, "log10_of_the_precursor's_uptake_on_W(110)_over_that_on_SiOCH": {"without the inhibitor": {"r²SCAN+rVV10": [0.0, 0.0, 0.0], "rev-vdW-DF2": [0.0, 0.0, 0.0], "optB88-vdW": [0.0, 0.0, 0.0], "spread": [0.0, 0.0, 0.0]}}, "at_250_C": {"the inhibitor": "By r²SCAN+rVV10, on W(110) the inhibitor stays unless it decomposes, and on SiOCH it reacts too slowly to stay. On W(110) heat breaks up a better-held molecule of the layer in very roughly 10^2 s (C₅H₁₃O₂Si* → C₃H₇* + C₂H₆O₂Si*, +1.3 eV), though its fragments lie so high, where its path ended, that they would nearly always rejoin. What that leaves can differ from the calculated gap. On W(110) the layer may decompose far sooner than calculated, by a scission that wasn't searched. On W(110) each of its molecules keeps a reactive group on its Si, whose further reactions are left out. On W(110) no rate is given for the layer's loss by H₂O.", "without the inhibitor": "By r²SCAN+rVV10, on W(110) the precursor binds by 4.0 eV and stays, and is assumed to be taken up at every collision, which is an upper limit, as any barrier on its way in is left out. On SiOCH the precursor is taken up by reacting (O–H* + Hf(NMe₂)₄ → O–Hf(NMe₂)₃* + HNMe₂), at about 10^4 s⁻¹. On SiOCH DFT didn't search for a barrier on the way to that path's start, so the rate may be too high. Its calculated uptake is within tenfold on the two by all 3 methods. It's over 1 s⁻¹ on both by all 3 methods."}}, "run_times": {"about": "Measured hours of all the calculations that this pair draws on, most of which other records share. A card is a GPU.", "programs": ["dft", "dft", "PET-MAD-S 1.6.0", "simple-dftd3 1.7"], "r²SCAN+rVV10": {"core_hours": 1842.01}, "rev-vdW-DF2": {"core_hours": 161.71}, "optB88-vdW": {"core_hours": 168.61}, "HSE06-D3(BJ)": {"core_hours": 1.23, "card_hours": 0.07}, "ωB97M-V": {"core_hours": 0.39, "card_hours": 0.15}, "searches, and other runs": {"core_hours": 574.09, "card_hours": 0.19}}}